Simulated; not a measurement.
{"fragment": "Al(N(CH3)2)Cl", "formula": "AlC2H6NCl", "face": "NiAl(100)", "about": "Part of a network of reactions for the thermal atomic layer deposition of NiAl on itself. The slab was cut from the crystal at rev-vdW-DF2's lattice (a = 2.881 Å), and is 8.6 Å thick, with its lowest 57% of atoms held and Al outermost. In rev-vdW-DF2 its surface energy is 26% above that of the lowest face that was tried, (110), at chemical potentials midway between those of the film's equilibria with its two neighbouring solids. In rev-vdW-DF2's tests of this slab with Cl, CO and an adatom, a finer k-mesh than the energies' moved an energy of adsorption by up to 0.02 eV (1.4%), a wider cell (where the site was the same) by 0.007 eV (0.4%), and more held layers by 0.03 eV (1.9%), where the percentages are of those energies' mean size.", "method": "Plane-wave PAW DFT. rev-vdW-DF2 made the structures and vibrations, from starts that learned potentials proposed, and r²SCAN+rVV10, optB88-vdW and RPBE are single points on those structures. optB88-vdW is close kin to rev-vdW-DF2, so their agreement shows little, and RPBE has no dispersion, so it binds large fragments too weakly. A star marks what is adsorbed. Each fragment is alone in its cell on a clean face, where a film that grows is crowded and rough. Energies are electronic, with no zero-point energy unless they say so. The slab is Al48Ni36, with its lowest 48 atoms held, in a cell of 1.00 nm² by 25 Å, with a dipole correction. Its k-mesh is 2×2 shifted for structures and 3×3 shifted for energies, which are extrapolated from a Gaussian smearing of 0.2 eV. Each energy had a search for lower electronic states. rev-vdW-DF2's also tested for a magnet, and the other methods have spin only where it found one. Free molecules and solids were relaxed in rev-vdW-DF2 too, in cells and meshes of their own, and each method has one cutoff for them and the slab. Atoms count as bonded within 1.22 times the sum of their covalent radii plus 0.1 Å, and hollows of different stacking aren't told apart. Wavenumbers are with the slab held still, so by the reduced mass the stretch of a bond to one of its atoms is too low, by up to about half where that atom is much the lighter.", "search": "The learned potential PET-MAD relaxed 112 starts, which were made by docking it at random sites. It then tried 96 changes to the lowest. Another learned potential relaxed 144 more starts. DFT relaxed 2 of the proposed structures.", "known_errors": ["Against 9 binding energies of H, O and small molecules on Ru, Rh and Ir, derived from measurements, the mean absolute error was 0.33 eV (29% of the mean size) in rev-vdW-DF2, 0.49 (43%) in r²SCAN+rVV10, 0.33 (29%) in optB88-vdW and 0.29 (25%) in RPBE. In rev-vdW-DF2, all of them were too strong. RPBE's error is mostly that of NH₃ and two alkanes, which it binds too weakly or not at all. In rev-vdW-DF2, 7 differences between them of over 0.2 eV (0.61 on average) were 25% off, and 100% had the right sign. So rev-vdW-DF2 missed our pass mark (0.2 eV and 25%, with differences under 50% off and 85% right in sign). Trends between faces are barely tested. No measured case had a halogen, a precursor or a large ligand, or was on Mo or a compound.", "In all 26 whole reactions that were checked against tabulated enthalpies (of metal halides, carbonyls and RuO₄), all four methods put the way from the gaseous precursor to the film too far uphill, by a mean 1.6 to 1.9 eV a molecule (47% to 57% of the mean size). Their spread doesn't show this error, and how it's shared among the steps is unknown.", "A random 75 early fragments were searched again, about three times as hard and from another seed. In rev-vdW-DF2 that found a state over 0.1 eV lower (3% of a mean formation energy) in 6 of them, by at most 0.8 eV. The larger ones among them had had about 50 to 65 starts on PET-MAD, where later ones have 112."], "first_starts_that_became_something_else_on_PET-MAD": {"Al(N(CH3)2)* + Cl*": 8}, "formation_energy_eV": {"reaction": "Al(solid) + 2 CH4(g) + NH3(g) + HCl(g) → Al(N(CH3)2)Cl* + 3 H2(g)", "rev-vdW-DF2": -1.73, "r²SCAN+rVV10": -1.64, "optB88-vdW": -1.99, "RPBE": -0.39, "range": "1.60 eV, 111% of their mean size (0.35 eV without RPBE)", "signs": "agree"}, "in_rev-vdW-DF2": {"bonded": "Al to 4 Al; N to 1 Al", "bonds_to_the_slab_Å": {"Al1–Al(s)": [2.66, 2.78, 2.79, 2.93], "N6–Al(s)": [1.99]}, "own_bonds_Å": {"Al1–N6": 1.99, "C2–N6": 1.49, "N6–C7": 1.49, "Al1–Cl11": 2.15}, "bader_charge_e": -0.68, "bader_charges_e": {"Al1": 1.07, "C2": 0.27, "N6": -1.51, "C7": 0.27, "Cl11": -0.83}, "work_function_eV": {"clean": 4.22, "with_it": 4.51}, "largest_move_of_a_slab_atom_Å": 0.15, "poses_and_their_eV_above_it_on_the_structures_mesh": [["Al to 4 Al; N to 1 Al", 0.0], ["Al to 4 Al and 1 Ni; N to 1 Al; Cl to 1 Al", 0.45]], "structure_Å": "Al1 0.00 0.00 2.00; C2 2.21 1.66 2.84; H3 1.88 1.57 3.88; H4 1.67 2.50 2.37; H5 3.30 1.89 2.84; N6 1.95 0.40 2.11; C7 2.68 -0.67 2.84; H8 2.50 -1.65 2.38; H9 3.76 -0.47 2.84; H10 2.33 -0.71 3.89; Cl11 -0.64 -0.12 4.05; Al(s) -0.26 2.00 0.07; Al(s) 2.22 0.44 0.13; Al(s) -1.72 -0.34 0.00; Al(s) 0.53 -1.94 0.08"}, "run_times": ["a search for a fragment's poses with the learned potential PET-MAD (95 atoms): 714 s on 16 vCPUs (AMD EPYC).", "relaxations with a learned potential, and not DFT (95 atoms): 27 s on one shared H100.", "rev-vdW-DF2 relaxation of a slab, 3 runs (84 to 95 atoms): 53 to 139 s each on 16 vCPUs (AMD EPYC, Intel Xeon).", "rev-vdW-DF2 single point on a slab, with a search for lower electronic states, 3 runs (84 to 95 atoms): 25 to 516 s each on 16 vCPUs (AMD EPYC, Intel Xeon).", "r²SCAN+rVV10 single point on a slab, with a search for lower electronic states, 2 runs (84 to 95 atoms): 129 to 214 s each on 16 vCPUs (AMD EPYC, Intel Xeon).", "optB88-vdW single point on a slab, with a search for lower electronic states, 2 runs (84 to 95 atoms): 37 to 43 s each on 16 vCPUs (AMD EPYC).", "RPBE single point on a slab, with a search for lower electronic states, 2 runs (84 to 95 atoms): 35 to 58 s each on 16 vCPUs (AMD EPYC, Intel Xeon).", "rev-vdW-DF2 force constants of an adsorbate by finite differences in the DFT code, 2 runs (95 atoms): 685 to 1,060 s each on 16 vCPUs (AMD EPYC, Intel Xeon)."]}